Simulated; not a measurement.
{"formula": "YCo6Ge6", "space_group": "Immm", "property": "electric field gradients and quadrupole couplings", "method": {"name": "r²SCAN", "program": "dft", "known_error": "In our tests on 74 crystals, none a known magnet or with a U, 83 quadrupole couplings lay typically 10% from the measured ones, but small ones can be far off, and in four salts with nearly degenerate d orbitals Fe's Mössbauer splittings were mostly 1.6 to 3 times too large."}, "notes": ["The gradients are for atoms at rest. Vzz is the tensor's principal value of largest size. A coupling is the size of eQVzz/h, for the isotope's tabulated quadrupole moment Q (Stone, IAEA, INDC(NDS)-0833, 2021). A site's number counts its element's sites in the structure's order.", "The gradients are those of the magnetic state, whose order, uneven filling of the orbitals or slight distortion can give a site a gradient or an asymmetry that the structure's symmetry forbids. Where it makes a site's atoms differ, the largest is given. An NQR line leaves out the hyperfine field of that order, which would split it.", "The remaining notes are on the crystal's structure and ground state.", "r²SCAN puts the magnetic metals Cr, Fe and Co too low in energy beside many of their compounds, so one that has been made can seem unstable, most of all where that element is among its competing phases.", "r²SCAN can give a metal moments that are too large, or that the real one lacks, and can choose the wrong order."], "caution": "Some of these results are doubtful; see the notes after them.", "structure": {"cell": {"a": 5.083, "b": 7.8, "c": 8.752}, "sites": [["Y", "2a", 0, 0, 0], ["Co", "4h", 0, 0.247, 0.5], ["Co", "8k", 0.25, 0.25, 0.25], ["Ge", "4g", 0, 0.3456, 0], ["Ge", "4i", 0, 0, 0.3365], ["Ge", "4j", 0.5, 0, 0.1696]], "relaxed_in": "r²SCAN", "starting_structure": "a calculated one from the Alexandria database"}, "values": {"sites": {"Y": {"Vzz_1e21_V_per_m2": -3.77, "asymmetry": 0.2}, "Co1": {"Vzz_1e21_V_per_m2": -1.82, "asymmetry": 0.03, "Vzz_axis": "along c", "isotope": "59Co", "quadrupole_coupling_size_MHz": 18.5, "highest_NQR_line_MHz": 3.96}, "Co2": {"Vzz_1e21_V_per_m2": -2.15, "asymmetry": 0.09, "Vzz_axis": "at 62° to its shortest bond (to Ge)", "isotope": "59Co", "quadrupole_coupling_size_MHz": 21.9, "highest_NQR_line_MHz": 4.68}, "Ge1": {"Vzz_1e21_V_per_m2": -10.9, "asymmetry": 0.04, "isotope": "73Ge", "quadrupole_coupling_size_MHz": 51.7, "highest_NQR_line_MHz": 8.61}, "Ge2": {"Vzz_1e21_V_per_m2": -14.1, "asymmetry": 0.56, "isotope": "73Ge", "quadrupole_coupling_size_MHz": 66.6, "highest_NQR_line_MHz": 10.8}, "Ge3": {"Vzz_1e21_V_per_m2": -11.2, "asymmetry": 0.99, "isotope": "73Ge", "quadrupole_coupling_size_MHz": 53.0, "highest_NQR_line_MHz": 8.09}}}, "ground_state": {"method": "r²SCAN", "program": "dft", "energy_above_hull_meV_per_atom": 78, "magnetic_order": "antiferromagnetic"}, "notes_on_the_results": {"notes": ["By Löwdin's projections, Co1's d orbitals hold 7.94 electrons, and dxy + dx²−y² − (dxz + dyz)/2 − dz² is +0.05, with z along the axis of Vzz; Co2's d orbitals hold 7.97 electrons, and dxy + dx²−y² − (dxz + dyz)/2 − dz² is +0.02, with z along the axis of Vzz. These counts move charge from anions to cations, so they compare only between sites with like neighbours, and to about 0.03 electron. A positive imbalance makes Vzz more positive, but uneven p orbitals, which aren't counted, often outweigh it.", "At Y, Ge1, Ge2 and Ge3, a coarser mesh of k-points may change the gradient by up to a quarter, or by 0.04 × 10²¹ V/m² where it is small.", "Where the asymmetry is near 1, Vzz's sign and axis say little."]}, "run_times": {"this_property": ["r²SCAN single point with electric field gradients, 2 runs (26 atoms, spin-polarised): 85 s (144 k-points) and 2.2 min (300 k-points) on 16 vCPUs (Intel Xeon).", "r²SCAN single point (26 atoms, 288 k-points, spin-polarised): 4.3 min on 16 vCPUs (Intel Xeon).", "Together these used 2.1 vCPU-hours."]}}